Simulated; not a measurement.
{"material": "amorphous SiO₂/largely crystalline HfO₂ with an oxide layer of 50% Gd and 50% Nb", "family": "dipole layers between amorphous silica and largely crystalline hafnia", "design": {"dopant": "Nb", "codopant": "Gd", "share": 50}, "added_cations_1e14_per_cm2": {"Gd": 3.63, "Nb": 3.63}, "method": "Learned potentials made this structure. NEP89 quenched the two films, and PET-MAD relaxed them, and then, with every mass set to 25 u, melted the middle of the stack at 5000 K, held it at 3200 K for 4.5 ps, cooled it to 1400 K in 9 ps and then to 100 K, and relaxed it. r²SCAN in VASP at 420 eV (PAW, Γ point, dipole correction) then relaxed it for up to 12 steps, towards 0.12 eV/Å. Atoms tagged 0 stayed where the potentials put them, and those tagged 2 moved as one body. A threshold shift is the vacuum step of a blank, which is the same stack with a layer of HfO₂, less this stack's. The learned potential is poor for open 4f shells, so it melted Y in place of Gd, and only the DFT relaxation tells the two apart. There Gd is trivalent, with its 4f electrons held in the core, so their levels are left out of the gap. Our DFT code has no PAW file of Eu, Gd or Yb with 4f in the core, so VASP calculated these cells. The undoped ones are our DFT code's.", "check_against_measurements": "This method missed its check: for six elements, differences between mean shifts were 0.32 V off, where 0.25 was allowed and predicting no change gives 0.44. That supports a large change's direction, and not its size. The other quantities are unchecked. Measured with Gd alone, in other stacks: about −0.35 V from a cap of unknown dose, though +0.11 V without the gate's silicon overlayer (Caraveo-Frescas et al., Applied Physics Letters, 2012). No measured shift was compared for Nb.", "limits": "There is no silicon channel, gate metal or fixed charge, and the layer was put at the interface by hand. The potentials have no explicit long-range electrostatics. PET-MAD's energies favour large dipoles more than r²SCAN's do, so it probably exaggerates differences between layers. The slab's free faces can set its gap. The melt's height is fixed by an assumed volume for each oxide, which the added thickness mostly repeats.", "note": "This is one small glass. Its step scatters from glass to glass by 0.6 to 1.2 V, depending on the layer, so only the mean of many is a prediction. A state's shares are of its weight inside VASP's PAW spheres, and another division would give other shares.", "zero_of_the_shifts": "The blank only adds HfO₂ to HfO₂, which should shift nothing, yet its vacuum step lies 0.26 ± 0.05 V from that of the stack with no layer, for an unknown cause. So the zero of these shifts is unsure by about that much, and those from the blank were mostly more negative than the measured ones. This layer's mean shift is negative from the blank and positive from the stack with no layer, so the calculation doesn't show which way it moves a threshold.", "threshold_shift_of_all_cells_V": {"mean": -0.213, "standard_error": 0.074, "cells": 127, "mean_from_the_stack_with_no_layer": 0.05}, "r2SCAN": {"vacuum_step_hafnia_less_silica_eV": -0.892, "slab_gap_eV": 3.066, "highest_filled_state_shares": {"O": 0.88, "Si": 0.0, "Hf": 0.07, "Gd": 0.03, "Nb": 0.02}, "lowest_empty_state_shares": {"O": 0.16, "Si": 0.0, "Hf": 0.02, "Gd": 0.02, "Nb": 0.8}, "threshold_shift_V": -1.111, "largest_force_left_eV_per_angstrom": 0.101, "dopants": {"Gd": {"effective_coordination_number": 5.07, "oxygen_bond_angstrom": 2.276, "share_of_its_oxygens_on_Si": 0.59, "share_of_its_oxygens_on_Hf": 0.32}, "Nb": {"effective_coordination_number": 4.84, "oxygen_bond_angstrom": 1.957, "share_of_its_oxygens_on_Si": 0.28, "share_of_its_oxygens_on_Hf": 0.5}}, "Si_O_Si_bridges": 41, "oxygens_on_one_Si": 14, "O_O_bonds": 0}, "structure_from_the_learned_potentials": {"cell_angstrom": [10.5, 10.5, 30.0], "elements": "O O Si O Si Si Si O O O O Si O O O O O O O Si O Si O Si O Si Si O O Si O Si O O O O O Si O O Si O Si Si O O Si O O O O Si Si O O O Si O Si O O O O O O O O Si O Si Si O Hf O O Hf O Hf O O Hf O Hf O O O O O Hf Hf O O Hf O O O O Hf O O Hf O O O O O O O Hf Hf O O O O Hf O Hf O Hf Hf O O Hf Hf Hf O O Hf O O Hf O Hf O O O O Hf O Hf O O O O Gd Nb O Gd O O Gd O Nb O O O O O Gd O O Nb O O O Nb O O", "tags": "011100011011011010010101011011011011110001000101111110110001100010011101221111111222212112211211212112111122122121222221122211212222211122112121111111111111111111111111", "positions_angstrom": [[1.367, 3.552, 9.32], [1.76, 5.756, 13.501], [6.678, 5.164, 9.881], [3.088, 9.728, 18.924], [2.68, 0.043, 7.525], [1.785, 3.06, 7.824], [7.221, 2.867, 6.209], [6.666, 1.194, 19.353], [8.944, 8.912, 11.238], [1.906, 1.447, 7.757], [6.469, 8.725, 11.654], [4.727, 6.477, 14.675], [5.672, 4.278, 8.912], [4.547, 4.877, 14.474], [5.082, 7.197, 13.219], [3.459, 10.0, 8.871], [6.175, 0.394, 13.905], [0.466, 3.497, 6.899], [2.461, 7.602, 8.851], [3.917, 3.019, 17.098], [6.526, 1.433, 5.808], [0.98, 7.088, 13.288], [8.234, 2.994, 7.561], [7.559, 9.671, 10.875], [9.153, 5.465, 6.831], [5.325, 7.543, 11.653], [10.435, 0.8, 14.788], [6.089, 9.77, 7.042], [7.631, 0.584, 11.659], [6.485, 1.278, 12.596], [8.081, 5.749, 9.149], [0.065, 8.913, 11.145], [1.265, 3.449, 12.181], [5.876, 3.805, 6.422], [1.469, 0.446, 14.405], [0.477, 7.456, 11.756], [5.881, 6.339, 10.709], [1.417, 2.68, 10.693], [10.291, 7.312, 8.144], [7.688, 7.738, 7.619], [4.943, 3.433, 7.732], [1.292, 4.206, 21.017], [8.811, 6.591, 7.952], [9.366, 3.856, 6.679], [3.839, 0.305, 6.377], [3.954, 8.145, 10.981], [5.399, 0.698, 6.774], [2.758, 1.799, 10.776], [9.222, 3.984, 12.345], [3.264, 10.388, 12.57], [1.845, 8.394, 13.745], [10.244, 2.776, 12.361], [7.633, 4.111, 12.607], [5.242, 8.067, 8.832], [7.067, 4.188, 11.094], [10.012, 1.949, 13.701], [3.756, 8.474, 9.403], [8.5, 3.417, 5.289], [6.584, 8.789, 8.209], [5.22, 1.344, 11.588], [10.098, 7.006, 14.271], [1.533, 9.385, 7.228], [3.312, 3.668, 7.522], [7.314, 9.8, 9.258], [6.984, 2.711, 13.201], [0.505, 9.265, 9.621], [5.182, 1.82, 7.964], [1.878, 9.916, 13.236], [10.437, 1.975, 10.929], [3.678, 1.398, 12.09], [1.046, 8.33, 8.407], [0.705, 10.035, 12.1], [8.395, 9.702, 23.176], [4.897, 0.638, 24.704], [6.769, 4.069, 19.215], [2.895, 8.256, 16.933], [1.394, 9.374, 21.075], [5.054, 5.258, 19.263], [8.34, 9.426, 21.088], [3.69, 2.057, 18.452], [10.21, 2.809, 20.536], [10.142, 5.57, 22.895], [1.39, 4.451, 23.18], [3.145, 0.314, 22.892], [3.143, 5.561, 22.886], [8.574, 4.994, 17.167], [10.145, 0.319, 22.884], [2.705, 7.139, 18.685], [1.346, 5.681, 19.216], [6.644, 7.037, 24.277], [1.392, 0.636, 24.705], [6.752, 6.529, 18.739], [4.759, 0.386, 19.307], [1.39, 3.078, 24.655], [7.888, 2.603, 16.42], [5.519, 0.209, 17.468], [4.889, 3.08, 24.658], [8.444, 5.426, 19.369], [3.142, 3.036, 22.698], [8.273, 6.893, 20.826], [6.667, 2.71, 20.674], [8.392, 5.89, 24.711], [1.303, 9.306, 16.84], [4.833, 6.938, 20.457], [1.424, 6.903, 20.801], [1.447, 1.768, 20.158], [10.143, 8.293, 22.698], [6.643, 8.291, 22.694], [6.621, 7.993, 20.543], [10.144, 7.04, 24.283], [4.894, 5.888, 24.7], [4.954, 9.463, 20.876], [10.145, 3.043, 22.697], [3.092, 4.541, 19.245], [3.145, 7.035, 24.273], [3.144, 8.287, 22.69], [10.145, 1.786, 24.278], [6.645, 0.318, 22.887], [6.645, 1.784, 24.282], [3.047, 2.96, 20.529], [8.531, 4.187, 21.015], [8.395, 0.636, 24.704], [1.394, 9.701, 23.176], [3.144, 1.784, 24.283], [10.178, 8.142, 20.594], [4.961, 4.204, 21.012], [8.393, 8.332, 24.65], [3.034, 8.252, 20.464], [4.893, 8.329, 24.648], [8.396, 3.078, 24.652], [4.893, 4.447, 23.18], [6.645, 5.566, 22.888], [8.394, 4.453, 23.182], [4.884, 2.251, 15.946], [8.537, 1.641, 20.951], [8.54, 7.422, 16.327], [1.396, 8.33, 24.649], [4.895, 9.701, 23.176], [6.065, 6.569, 15.681], [8.409, 0.192, 19.502], [1.396, 5.889, 24.706], [9.63, 1.706, 18.628], [6.639, 3.039, 22.701], [4.893, 4.326, 17.372], [6.406, 4.197, 15.562], [5.276, 0.307, 15.675], [2.513, 3.348, 16.438], [2.509, 3.934, 14.306], [10.211, 4.109, 18.867], [3.552, 2.403, 13.295], [1.116, 0.346, 18.232], [4.7, 1.739, 20.817], [6.648, 7.938, 17.181], [4.911, 8.088, 17.582], [10.313, 4.155, 15.609], [10.074, 9.574, 19.143], [3.795, 9.823, 15.643], [10.039, 6.697, 19.126], [8.23, 8.445, 14.368], [3.464, 7.064, 15.456], [6.726, 9.254, 15.792], [9.484, 3.053, 17.052], [0.017, 1.511, 16.265], [0.919, 6.246, 16.998], [7.394, 5.165, 13.775], [9.928, 6.013, 16.036], [7.18, 9.048, 18.816], [9.415, 10.082, 14.666]]}, "structure_after_r2SCAN": {"cell_angstrom": [10.5, 10.5, 30.0], "elements": "O O Si O Si Si Si O O O O Si O O O O O O O Si O Si O Si O Si Si O O Si O Si O O O O O Si O O Si O Si Si O O Si O O O O Si Si O O O Si O Si O O O O O O O O Si O Si Si O Hf O O Hf O Hf O O Hf O Hf O O O O O Hf Hf O O Hf O O O O Hf O O Hf O O O O O O O Hf Hf O O O O Hf O Hf O Hf Hf O O Hf Hf Hf O O Hf O O Hf O Hf O O O O Hf O Hf O O O O Gd Nb O Gd O O Gd O Nb O O O O O Gd O O Nb O O O Nb O O", "tags": "011100011011011010010101011011011011110001000101111110110001100010011101221111111222212112211211212112111122122121222221122211212222211122112121111111111111111111111111", "positions_angstrom": [[1.367, 3.552, 9.32], [1.865, 5.788, 13.333], [6.676, 5.177, 9.866], [3.163, 9.769, 18.735], [2.68, 0.043, 7.525], [1.785, 3.06, 7.824], [7.221, 2.867, 6.209], [6.694, 1.279, 19.186], [8.973, 8.947, 11.284], [1.906, 1.447, 7.757], [6.511, 8.751, 11.635], [4.756, 6.473, 14.603], [5.672, 4.278, 8.912], [4.609, 4.879, 14.369], [5.135, 7.229, 13.18], [3.459, 10.0, 8.871], [6.185, 0.428, 13.744], [0.466, 3.497, 6.899], [2.461, 7.602, 8.851], [3.919, 3.08, 16.983], [6.526, 1.433, 5.808], [1.071, 7.117, 13.182], [8.234, 2.994, 7.561], [7.596, 9.706, 10.863], [9.153, 5.465, 6.831], [5.354, 7.574, 11.623], [10.492, 0.798, 14.699], [6.089, 9.77, 7.042], [7.696, 0.645, 11.585], [6.528, 1.354, 12.485], [8.081, 5.749, 9.149], [0.095, 8.948, 11.14], [1.289, 3.396, 12.138], [5.876, 3.805, 6.422], [1.543, 0.509, 14.307], [0.549, 7.483, 11.662], [5.897, 6.369, 10.678], [1.439, 2.639, 10.655], [10.291, 7.312, 8.144], [7.688, 7.738, 7.619], [4.943, 3.433, 7.732], [1.313, 4.318, 20.827], [8.811, 6.591, 7.952], [9.366, 3.856, 6.679], [3.839, 0.305, 6.377], [3.968, 8.166, 10.977], [5.399, 0.698, 6.774], [2.796, 1.788, 10.682], [9.265, 3.979, 12.231], [3.344, 10.409, 12.467], [1.924, 8.426, 13.663], [10.255, 2.748, 12.291], [7.694, 4.153, 12.554], [5.242, 8.067, 8.832], [7.065, 4.206, 11.071], [9.998, 1.935, 13.628], [3.756, 8.474, 9.403], [8.5, 3.417, 5.289], [6.584, 8.789, 8.209], [5.289, 1.403, 11.438], [10.171, 7.037, 14.116], [1.533, 9.385, 7.228], [3.312, 3.668, 7.522], [7.314, 9.8, 9.258], [7.031, 2.759, 13.148], [0.505, 9.265, 9.621], [5.182, 1.82, 7.964], [1.968, 9.951, 13.167], [10.461, 1.931, 10.868], [3.754, 1.416, 11.973], [1.046, 8.33, 8.407], [0.77, 10.072, 12.056], [8.428, 9.81, 22.968], [4.93, 0.745, 24.495], [6.79, 4.17, 19.049], [2.915, 8.284, 16.796], [1.432, 9.478, 20.858], [5.064, 5.36, 19.101], [8.364, 9.52, 20.904], [3.713, 2.101, 18.316], [10.236, 2.896, 20.372], [10.176, 5.678, 22.686], [1.424, 4.559, 22.972], [3.178, 0.422, 22.683], [3.176, 5.669, 22.677], [8.584, 5.033, 16.994], [10.178, 0.427, 22.675], [2.771, 7.174, 18.542], [1.385, 5.751, 19.073], [6.678, 7.145, 24.068], [1.426, 0.744, 24.496], [6.783, 6.607, 18.586], [4.808, 0.466, 19.144], [1.424, 3.186, 24.446], [7.938, 2.57, 16.317], [5.57, 0.25, 17.311], [4.923, 3.187, 24.45], [8.465, 5.515, 19.207], [3.176, 3.143, 22.49], [8.299, 6.985, 20.638], [6.691, 2.8, 20.487], [8.425, 5.998, 24.502], [1.315, 9.308, 16.708], [4.872, 7.044, 20.28], [1.458, 7.011, 20.62], [1.48, 1.874, 20.038], [10.177, 8.401, 22.489], [6.677, 8.399, 22.485], [6.657, 8.089, 20.377], [10.178, 7.148, 24.074], [4.927, 5.996, 24.491], [4.996, 9.563, 20.702], [10.178, 3.151, 22.488], [3.122, 4.61, 19.084], [3.178, 7.142, 24.064], [3.177, 8.395, 22.481], [10.179, 1.894, 24.07], [6.679, 0.426, 22.678], [6.678, 1.892, 24.073], [3.081, 3.042, 20.361], [8.568, 4.281, 20.827], [8.428, 0.744, 24.496], [1.427, 9.809, 22.967], [3.178, 1.892, 24.074], [10.209, 8.222, 20.407], [4.987, 4.306, 20.826], [8.427, 8.439, 24.441], [3.072, 8.333, 20.284], [4.926, 8.437, 24.439], [8.429, 3.186, 24.443], [4.927, 4.554, 22.971], [6.678, 5.674, 22.68], [8.428, 4.561, 22.973], [4.871, 2.31, 15.826], [8.555, 1.736, 20.775], [8.573, 7.495, 16.161], [1.43, 8.438, 24.44], [4.929, 9.808, 22.967], [6.092, 6.581, 15.595], [8.434, 0.283, 19.343], [1.429, 5.997, 24.497], [9.686, 1.77, 18.512], [6.672, 3.147, 22.492], [4.899, 4.384, 17.247], [6.489, 4.215, 15.508], [5.266, 0.355, 15.51], [2.496, 3.397, 16.355], [2.548, 3.944, 14.205], [10.232, 4.186, 18.701], [3.646, 2.416, 13.18], [1.169, 0.397, 18.105], [4.741, 1.835, 20.638], [6.679, 8.006, 17.03], [4.922, 8.145, 17.438], [10.363, 4.204, 15.43], [10.07, 9.637, 18.971], [3.776, 9.838, 15.497], [10.077, 6.758, 18.973], [8.238, 8.472, 14.149], [3.475, 7.04, 15.365], [6.729, 9.293, 15.585], [9.549, 3.101, 16.918], [0.086, 1.525, 16.159], [0.983, 6.292, 16.864], [7.507, 5.229, 13.709], [9.972, 6.075, 15.886], [7.206, 9.145, 18.661], [9.497, 10.062, 14.566]]}, "run_times": ["melt and quench of 2 cells with the learned potential PET-MAD, 64 runs (168 atoms): 2,176 to 6,065 s each on 4 vCPUs (AMD EPYC, Intel Xeon).", "r²SCAN relaxation in VASP, 128 runs (168 atoms): 936 to 8,833 s each on 16 vCPUs (AMD EPYC, Intel Xeon).", "HSE06 single point in VASP, 4 runs (168 atoms): 1,689 to 2,091 s each on 16 vCPUs (AMD EPYC)."]}